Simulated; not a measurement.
{"material": "Ba₀.₅Sr₀.₅ZrO₃/KSbO₃ on PrScO₃(001)", "family": "junctions of perovskite oxides", "design": {"substrate": "PrScO3", "face": "001", "first": "Ba0.5Sr0.5ZrO3", "second": "KSbO3"}, "method": "PAW at 520 eV. Each layer is relaxed in r²SCAN as a strained bulk crystal. Its band edges are those of a dielectric-dependent hybrid, which is PBE0 with its share of exact exchange set once to the inverse of the layer's electronic permittivity in r²SCAN. r²SCAN adds the shifts from a finer k-mesh and from spin–orbit coupling. The potentials at the atoms of an r²SCAN superlattice line up the two layers, whose middles are held while the interfaces relax, and the barriers are the mean of its two interfaces'.", "check_against_measurements": {"summary": "The barrier for holes was compared with five measured junctions (Schafranek et al., 2011; Treske et al., 2015; Baniecki et al., 2017; Kim et al., 2019; Hoffmann et al., 2026), which are too few for a verdict. Two of the five are photoemission values that their authors think 0.3 and 0.4 eV too small, and two more junctions were left out since laboratories disagree. Its mean error was 0.58 eV in a value, more than the measured values' mean size of 0.34 eV, and 0.43 eV in a change between two junctions, which beats predicting no change (0.73 eV) only through one of the five. Two barriers calculated as 1.1 eV were measured as 0.16 and 0.30 eV, and one calculated as −0.54 eV as 0.15 eV. HSE06, which hadn't been chosen beforehand, did better on the same five, with 0.37 eV in a value and 0.16 eV in a change. The barrier for electrons did worse than predicting no change, with a mean error of 1.2 eV on six junctions, whose values were derived from valence offsets and gaps, or from tunnelling fits that their authors call underestimates (Kim et al., 2017 and 2019; Cho et al., 2021). Alloys and the gaps are unchecked.", "properties": {"barrier for holes": {"bar": "missed, with too few cases, an error in a change of 0.43 eV, against a bar of 0.35 and 0.73 for predicting no change, and an error in a value of 0.58 eV, against a bar of 0.17", "least_change_taken_as_resolved": "0.75 eV"}}, "failed": {"barrier for electrons": "an error in a change of 0.83 eV, against a bar of 0.13 and 0.27 for predicting no change"}}, "no_result": "A layer has next to no gap in r²SCAN, so it has no permittivity to set the hybrid by.", "run_times": ["r²SCAN relaxation of a strained layer in the DFT code, 4 runs (20 atoms): 37 to 82 s each on 16 vCPUs (AMD EPYC, Intel Xeon).", "r²SCAN bands and permittivity of a strained layer in the DFT code (20 atoms): 125 s on 16 vCPUs (Intel Xeon).", "r²SCAN bands and permittivity of a strained layer in the DFT code, with no result: 15 s on 16 vCPUs (Intel Xeon).", "r²SCAN relaxation of the superlattice (120 atoms): 535 s on 16 vCPUs (Intel Xeon)."]}